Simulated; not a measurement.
{"formula": "La3Ag2Sn", "space_group": "Cmmm", "property": "magnetic ground state among collinear orders", "method": {"name": "r²SCAN", "program": "dft", "known_error": "On metals with no moment on V to Ni or in an f shell in our tests, it told rightly whether a magnet has a net moment or is an antiferromagnet in 4 of 7, gave moments to 7 of 18 that have no magnetic order, and made weak magnets' moments several times too large. Its competing phases and elements may have used any of our builds. Put on one zero, their energies agreed within 0.13 meV per atom in nine of ten, but about one magnetic run in fifty ended in another state."}, "notes": ["The moments are spins alone, and a site's is that within a sphere whose radius is about 0.4 of its atom's shortest bond.", "A label such as La1 counts that element's sites, in the structure's order.", "The values with spin–orbit coupling rest on a further run, with no atom moved and the spins started along c. All the others leave it out.", "The polarisation is averaged over about 0.1 eV."], "caution": "Some of these results are doubtful; see the notes after them.", "values": {"magnetic_order": "ferromagnetic", "kind_of_order_is_decided_in_this_method": false, "net_moment_μB_per_formula_unit": 0.78, "magnetisation_T": 0.052, "site_moments_μB": {"La1": 0.15, "La2": 0.12}, "spin_polarisation_at_fermi_level_percent": 27, "with_spin_orbit": {"sizes_of_spin_moments_μB": {"La": 0.15}, "net_spin_moment_μB_per_formula_unit": 0.95}, "without_it_on_the_same_k_points": {"sizes_of_spin_moments_μB": {"La": 0.15}, "net_spin_moment_μB_per_formula_unit": 0.96}, "list_of_orders": [{"order": "parallel spins", "energy_meV_per_magnetic_atom": 0}, {"order": "spins opposed in all of the La1–La1 pairs at 4.15 Å", "energy_meV_per_magnetic_atom": 0.6}, {"order": "no moments", "energy_meV_per_magnetic_atom": 4.9}]}, "structure": {"cell": {"a": 5.294, "b": 15.944, "c": 4.119}, "sites": [["La", "2a", 0, 0, 0], ["La", "4i", 0, 0.333, 0], ["Ag", "4j", 0, 0.1713, 0.5], ["Sn", "2c", 0.5, 0, 0.5]], "relaxed_in": "r²SCAN", "starting_structure": "a calculated one from the Alexandria database"}, "ground_state": {"method": "r²SCAN", "program": "dft", "energy_above_hull_meV_per_atom": 72}, "notes_on_the_results": {"notes": ["By their coarse meshes of k-points, the list's energies can be several meV off.", "The magnetic order is undecided, since the lowest states are too close to rank with confidence. One of them has opposed spins and no net moment, and the values are for another. DFT often gives a metal weak moments that the real one lacks, so this one's may not be real.", "No state is clearly lower than this one, of those found from seven collinear starts. The list's distances and energies, per La, are from rougher runs with fewer k-points, on the structure relaxed from parallel spins. With the two compared states relaxed and with the full k-points, the best other state lies 1.1 meV per La higher. One rougher run, whose opposed spins are slight within the atomic spheres, ended 1.9 meV per La above parallel spins, and isn't counted among the other states."]}}